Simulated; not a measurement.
{"formula": "InTaO4", "space_group": "P2/c", "property": "relaxed structure and ground state", "method": {"name": "PBE0", "program": "dft", "in_general": "The crystal is relaxed with density functional theory in a plane-wave PAW code, using PBE0, a hybrid functional with a quarter of exact exchange, with spin. DFT starts from a learned potential's guess (PET-MAD or PET-OMat) where that lies near the starting structure, and from the starting structure too where the guess goes far. A few collinear magnetic orders are tried wherever a moment survives, and the relaxation keeps the starting symmetry unless such an order lowers it. All this is at 0 K, for perfectly ordered crystals, without zero-point energy, spin–orbit coupling, a Hubbard U or long-range dispersion forces. Here r²SCAN relaxes each crystal first and searches its magnetic orders. PBE0 then relaxes it again on a coarser k-mesh, and its energy is corrected to the usual mesh by the change that r²SCAN shows between the two. In HSE06, where we tested it, that leaves an error of about 2 meV per atom in an insulator, and up to 20 in a metal. Where both functionals give a crystal no moments and a gap of over 0.15 eV, and r²SCAN shows that the coarser mesh displaces its structure, that is corrected in the same way."}, "structure": {"cell": {"a": 4.835, "b": 5.797, "c": 5.163, "beta": 91.34}, "sites": [["In", "2e", 0, 0.1763, 0.25], ["Ta", "2f", 0.5, 0.6724, 0.25], ["O", "4g", 0.2398, 0.1217, 0.5995], ["O", "4g", 0.2865, 0.3962, 0.0641]], "relaxed_in": "PBE0", "starting_structure": "a measured one from the Crystallography Open Database", "before_relaxation": {"space_group": "P2/c", "cell": {"a": 4.83, "b": 5.775, "c": 5.157, "beta": 91.43}, "sites": [["In", "2e", 0, 0.1784, 0.25], ["Ta", "2f", 0.5, 0.674, 0.25], ["O", "4g", 0.2398, 0.1191, 0.5986], ["O", "4g", 0.2848, 0.397, 0.0632]]}}, "values": {"volume_Å3_per_atom": 12.06, "density_g_per_cm3": 8.26, "formation_energy_eV_per_atom": -2.47, "band_gap_eV": 6.1, "least_direct_gap_eV": 6.29, "magnetic_order": "none"}, "measured": ["Measured at an unlisted temperature: a = 4.830 Å, b = 5.775 Å, c = 5.157 Å and β = 91.43° (Malingowski et al., Inorganic Chemistry, 2012; COD 4329321). The relaxed volume is 0.6% larger. In the measured cell, the relaxed fractional coordinates put every atom within 0.02 Å of its measured place."], "notes_on_the_results": {"notes": ["Relaxed InTaO₄: space group P2/c, 12 atoms in the primitive cell, 12.06 Å³ per atom, 8.26 g/cm³", "Neighbours: In has 6 O (2 at 2.13, 2 at 2.15 and 2 at 2.23 Å) [InO₆ octahedron, angles 78 to 106°]. Ta has 6 O (2 at 1.89, 2 at 1.98 and 2 at 2.12 Å) [TaO₆ octahedron, uneven bonds, angles 75 to 102°]. O1 has 1 Ta at 1.89 Å and 2 In at 2.15 and 2.23 Å. O2 has 2 Ta at 1.98 and 2.12 Å and 1 In at 2.13 Å. The shortest Ta–Ta distance is 3.26 Å, In–In 3.29 Å and In–Ta 3.60 Å.", "Formation energy: −2.470 eV per atom, from tetragonal In (space group I4/mmm), bcc Ta (space group Im-3m) and O₂ molecules.", "Magnetism: no moments.", "r²SCAN had relaxed the crystal to 12.09 Å³ per atom.", "Band gap (PBE0): 6.10 eV, indirect, from a point near k = (0.33, 0, −0.27) to a point near k = (0.13, 0, 0.45). The least direct gap is 6.29 eV, at a point near k = (0.09, 0, 0.41). On this structure r²SCAN's gap is 4.28 eV, and its least direct gap is 4.47 eV. Here k is in the reciprocal axes of the conventional cell."]}, "run_times": {"this_calculation": ["r²SCAN single point, 4 runs (12 atoms): from 5 s (24 k-points) to 15 s (256 k-points) on 4 vCPUs (Intel Xeon), summing to 45 s.", "r²SCAN relaxation (12 atoms, 72 k-points, 6 steps): 8 s on 4 vCPUs (Intel Xeon).", "PBE0 relaxation (12 atoms, 24 k-points, 5 steps): 29 s on 16 vCPUs (Intel Xeon).", "r²SCAN single point with band energies (12 atoms, 72 k-points, bands at 149 k-points): 16 s on 16 vCPUs (AMD EPYC).", "r²SCAN single point with band energies, 2 runs (12 atoms, 72 k-points): 7 s (bands at 21 k-points) and 8 s (bands at 20 k-points) on 4 vCPUs (Intel Xeon).", "PBE0 single point with band energies (12 atoms, 36 k-points, bands at 9 k-points): 21 s on 16 vCPUs (AMD EPYC).", "Together these used 22 vCPU-minutes."]}}